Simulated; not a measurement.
{"formula": "TaNb2Se2S4", "space_group": "P3m1", "property": "relaxed structure and formation energy", "method": {"name": "r²SCAN+rVV10", "program": "dft", "known_error": "On layered crystals in our tests, it missed measured formation enthalpies by 0.08 eV per atom and volumes by 1.9% on average. Its competing phases and elements may have used any of our builds. Put on one zero, their energies agreed within 0.13 meV per atom in nine of ten, but about one magnetic run in fifty ended in another state."}, "notes": ["A learned potential took the relaxation's first steps, and DFT finished it. No distortion of lower symmetry was looked for, except any that an order of spins or orbitals brings, so the crystal may be unstable against one.", "The values with spin–orbit coupling rest on a further run, with no atom moved and the spins started along c. All the others leave it out.", "The hull is built from a list of measured and predicted phases of these elements, in the same method. Most of those were relaxed by a learned potential and then loosely by DFT, which in a few left the potential's cell as it was.", "In our tests the cohesive energies of 22 transition metals missed by 0.4 eV per atom on average, and a compound carries its elements' errors in proportion.", "The states at the Fermi level are averaged over about 0.1 eV.", "A label such as Nb1 counts that element's sites, in the structure's order.", "The formation energy is relative to bcc Ta, bcc Nb, trigonal Se and orthorhombic S₈.", "Our list of phases has no other structure of this formula, so none was compared.", "r²SCAN+rVV10 can give a metal moments that are too large, or that the real one lacks, and can choose the wrong order."], "caution": "Some of these results are doubtful; see the notes after them.", "structure": {"cell": {"a": 3.38, "c": 19.284}, "sites": [["Ta", "1a", 0, 0, 0], ["Nb", "1a", 0, 0, 0.3542], ["Nb", "1b", "1/3", "2/3", 0.6712], ["Se", "1b", "1/3", "2/3", 0.0876], ["Se", "1b", "1/3", "2/3", 0.9124], ["S", "1a", 0, 0, 0.5911], ["S", "1a", 0, 0, 0.7516], ["S", "1b", "1/3", "2/3", 0.274], ["S", "1b", "1/3", "2/3", 0.4344]], "relaxed_in": "r²SCAN+rVV10", "before_relaxation": {"source": "a calculated one from the Alexandria database", "space_group": "P3m1", "cell": {"a": 3.396, "c": 21.012}, "sites": [["Ta", "1a", 0, 0, 0], ["Nb", "1a", 0, 0, 0.3513], ["Nb", "1b", "1/3", "2/3", 0.6718], ["Se", "1b", "1/3", "2/3", 0.0812], ["Se", "1b", "1/3", "2/3", 0.9188], ["S", "1a", 0, 0, 0.5979], ["S", "1a", 0, 0, 0.7459], ["S", "1b", "1/3", "2/3", 0.2772], ["S", "1b", "1/3", "2/3", 0.4252]]}}, "values": {"formation_energy_eV_per_atom": -1.113, "energy_above_hull_meV_per_atom": 41, "cohesive_energy_eV_per_atom": 5.51, "band_gap_eV": 0.0, "states_at_fermi_level_per_eV_per_atom": 0.45, "unenhanced_sommerfeld_coefficient_mJ_per_K2_per_mol_of_atoms": 1.06, "density_g_per_cm3": 5.68, "volume_Å3_per_atom": 21.2, "magnetic_order": "ferromagnetic", "kind_of_order_is_decided_in_this_method": false, "net_moment_μB_per_formula_unit": 2.34, "formation_energy_with_spin_orbit_eV_per_atom": -1.113, "band_gap_with_spin_orbit_eV": 0.0, "states_at_fermi_level_with_spin_orbit_per_eV_per_atom": 0.46, "dimensions_of_bonding": 2, "is_polar": true, "nearest_neighbours_Å": {"Nb–S": 2.49, "Ta–Se": 2.58}, "neighbours": {"Ta": "6 Se at 2.58 Å and 6 Ta at 3.38 Å [TaSe₆ trigonal prism]", "Nb1 and Nb2": "6 S at 2.49 Å and 6 Nb at 3.38 Å [NbS₆ trigonal prism]", "Se1 and Se2": "3 Ta at 2.58 Å", "S1, S2, S3 and S4": "3 Nb at 2.49 Å"}, "lowest_mixture_of_other_formulas": [{"formula": "Nb3S5", "space_group": "P1", "share_of_atoms": 0.382, "formation_energy_eV_per_atom": -1.335, "structure_is_from": "the Materials Project"}, {"formula": "Ta27S50", "space_group": "P1", "share_of_atoms": 0.317, "formation_energy_eV_per_atom": -1.245, "structure_is_from": "the Materials Project"}, {"formula": "NbSe3", "space_group": "P2_1/m", "share_of_atoms": 0.257, "formation_energy_eV_per_atom": -0.801, "structure_is_from": "the Materials Project"}, {"formula": "NbSe2", "space_group": "P6_3/mmc", "share_of_atoms": 0.044, "formation_energy_eV_per_atom": -1.009, "structure_is_from": "the Materials Project"}], "energy_above_that_mixture_meV_per_atom": 41}, "notes_on_the_results": {"notes": ["Through its 6 Se, Ta shares edges with 6 Ta. Through its 6 S, each Nb shares edges with 6 Nb.", "The strongest bonds, judged by their lengths, form layers, and the shortest contact between those is Se–S at 3.59 Å.", "The magnetic order is undecided, since the lowest states are too close to rank with confidence."]}, "run_times": {"relaxation_and_ground_state": ["The learned potential PET-MAD, first guess at the structure, which DFT may not use (9 atoms): 10 s on 4 vCPUs (AMD EPYC).", "r²SCAN+rVV10 single point, 2 runs (9 atoms): 14 s (288 k-points, light settings) and 16 s (98 k-points, spin-polarised) on 4 vCPUs (AMD EPYC).", "r²SCAN+rVV10 single point, 22 runs (spin-polarised, light settings): from 9 s (9 atoms, 288 k-points) to 48 s (36 atoms, 72 k-points) on 16 vCPUs (AMD EPYC), summing to 7.2 min.", "r²SCAN+rVV10 relaxation, 4 runs (spin-polarised): from 24 s (9 atoms, 242 k-points, 6 steps) to 43 s (18 atoms, 225 k-points, 4 steps) on 16 vCPUs (AMD EPYC), summing to 2.0 min.", "r²SCAN+rVV10 single point with band energies, 2 runs (9 atoms, 450 k-points, spin-polarised): 20 s (bands at 41 k-points) and 28 s (bands at 168 k-points) on 16 vCPUs (AMD EPYC).", "r²SCAN+rVV10 single point with density of states (9 atoms, 144 k-points, 1,152-point k-mesh for the density of states, spin-polarised): 18 s on 16 vCPUs (AMD EPYC).", "r²SCAN+rVV10+SOC single point with density of states (9 atoms, 144 k-points, 1,152-point k-mesh for the density of states): 44 s on 16 vCPUs (AMD EPYC).", "Together these used 3.0 vCPU-hours."]}}